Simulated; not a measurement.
{"formula": "SrO", "space_group": "Fm-3m", "property": "Raman spectrum", "method": {"name": "harmonic modes at Γ, from force constants and Born charges by perturbation theory in r²SCAN", "program": "The DFT code, with our own scripts for the modes and their symmetries", "known_error": "In our tests on 40 insulators, half of 110 measured Raman lines were met within 1.4%, and nine in ten within 7%."}, "notes": ["The remaining notes are on the crystal's structure and ground state.", "The gap in r²SCAN is typically 20 to 30% too narrow, by our tests."], "caution": "The crystal's structure or ground state is in some doubt; see the notes after the results.", "structure": {"cell": {"a": 5.16}, "sites": [["Sr", "4a", 0, 0, 0], ["O", "4b", 0.5, 0.5, 0.5]], "relaxed_in": "r²SCAN", "starting_structure": "a measured one from the Crystallography Open Database"}, "values": {"lines_allowed_by_symmetry": 0, "strongest_line_cm-1": null, "strongest_line_percent_of_area": null, "strongest_line_efficiency_1e-9_per_cm_per_sr": 0, "total_efficiency_1e-9_per_cm_per_sr": 0, "lines": [], "optical_modes_by_where_symmetry_allows_them": {"infrared": "T1u"}, "mean_electronic_permittivity": 3.52}, "measured": ["The measured highest zone-centre phonon that isn't an LO mode is 224 cm⁻¹ (quoted by Rakesh Roshan et al., arXiv:2110.13857, 2021).", "A measured frequency includes anharmonicity, which a harmonic one leaves out, and a mode that the measurement doesn't see can lie higher.", "Measured: electronic permittivity 3.31 (square of refractive index, labelled sodium D line).", "Measured: electronic permittivity 3.46 (rocksalt).", "Measured: electronic permittivity 3.2 (rock-salt)."], "ground_state": {"method": "r²SCAN", "program": "dft", "energy_above_hull_meV_per_atom": 0, "magnetic_order": "none"}, "notes_on_the_results": {"notes": ["There is no first-order Raman line. Weaker scattering by pairs of phonons isn't calculated.", "A separate calculation of its harmonic spectrum, by frozen waves, found no imaginary mode at its own wavevectors.", "The remaining notes are on the crystal's structure and ground state.", "Learned potentials relaxed some other structures of this formula and put them higher, and DFT didn't calculate them, so one may still be lower."]}, "run_times": {"this_property": ["r²SCAN DFPT Γ-point phonons, permittivity and Born charges with their ground state (2 atoms, 7×7×7 k-mesh, 8×8×8 k-mesh for the field's response in a reduced basis): 12 s on 4 vCPUs (Intel Xeon)."]}}